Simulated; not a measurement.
{"film": "amorphous TiO₂", "guest": "Bi", "charge": "+3", "method": "Plane-wave PAW DFT in our DFT code, at Γ, in fixed periodic cells with one added atom of the guest. Many starts were proposed by a learned potential, and r²SCAN found every structure here, with a cutoff of 330 eV, coarse grids and a held total spin. Energies are single points at those structures, with a free spin and the program's search for lower electronic states, in r²SCAN, r²SCAN+rVV10 and PBEsol at 570 eV, and in HSE06 and DD-PBE0 at 510 eV. (The cutoffs are smooth, and the program's warnings quote their upper ends, 10% higher.) Another method may prefer another site, spin or path than r²SCAN's. DD-PBE0 is PBE0 with 1/ε∞ of exact exchange, here 0.18. A full shell with a wide gap was tested for a magnetic state only in r²SCAN. There is no spin–orbit coupling, and no thermal or zero-point term. A cell's highest filled and lowest empty Kohn–Sham levels are given where they lie at the guest, shifted for its images, which can put them outside the gap.", "cells": "The film is modelled by 6 periodic cells, with no surface, which were chosen from 8 for a low energy and a wide gap. First the learned potential PET-MAD-S 1.6 quenched them from the melt at a median rate of about 50 K/ps, with springs to keep hot anions from pairing. r²SCAN, in an earlier build of our DFT code, then aged each by keeping whichever of over 100 local disturbances lowered it, and r²SCAN+rVV10 relaxed it to zero stress. This record uses 3 of them.", "check_against_measurements": "This film and charge haven't been checked. In the method's main check, which it missed, singly charged ions' barriers in SiO₂ and As₂Se₃ were about a quarter too low. Six looser comparisons were from 56% too low to 31% too high, and four disputed or doubtful measurements were missed by factors of 2 to 9.", "known_errors": "Cells' barriers scatter by a median 21% of their mean. A missed chain leaves a barrier too high, and a missed site too low. Searched twice as hard from another seed, 11 barriers under 2.8 eV moved by a mean of 7% (37% at worst). Higher ones are usually too high: 11 moved by a mean of 12% (39% at worst), mostly downwards. The RPA, at r²SCAN's structures, differed from 113 full shells' barriers by a mean of 4%, and VASP's r²SCAN from 14 barriers by 1%. In cells four times as large, 9 barriers at charge +1 moved by a mean of 1.4%, and 3 other saddles weren't found again. Real films have rarer and deeper traps, and other defects, than a few small cells do.", "film_alone": {"atoms_in_a_cell": {"O": 72, "Ti": 36}, "density_g_per_cm3": 3.83, "r²SCAN_permittivity_at_Γ_as_a_median_of_three_cells": {"static": 33.0, "optical": 5.44}, "gap_at_Γ_eV": {"r²SCAN": 3.01, "r²SCAN+rVV10": 3.01, "PBEsol": 2.63, "HSE06": 4.2, "DD-PBE0": 4.3}}, "definitions": "A cell's barrier is the highest top on the lowest chain of hops found that takes the guest from its lowest site to a site at least 10 Å away, and counts from the lowest site. The search, in r²SCAN, pulled the guest from the low sites in many directions, ran elastic bands between some of them, converged the saddles that mattered, and relaxed to both sides of each. The other methods were run only at the first site and r²SCAN's one or two highest tops, so they can miss their own highest. It's that atom's own barrier, with no field and no other defect. The charge is the whole cell's, and the barrier has no correction for its images. The film's strain energy is that of its atoms as they stand, with the guest taken away, over the untouched film. Its lasting change compares the last site with the first, each emptied and relaxed. Two of the film's atoms count as bonded up to 0.33 Å over their covalent radii's sum, unless both are Si, Ge, B or P and they share two or more N, O or C neighbours. A bond is listed as broken or made only if their distance also changes by over 0.5 Å, and a metal's contacts with metals, Si or Ge aren't listed.", "this_charge's_mean_energy_over_the_stablest_at_mid-gap_eV": {"r²SCAN": 0.0, "HSE06": 0.0}, "methods_spread_percent_of_r²SCAN's": 12, "methods_agree_on_the_cells'_order": true, "by_cell": {"cell 1": {"search": "11 paths that a learned potential proposed, 497 pulls and 17 bands met 207 sites and 58 converged saddles, in 22,537 force calls, of which the last 4,580 gained little or nothing.", "r²SCAN": {"lowest_site": {"film's_bonds_changed": {"broken": {"Ti–O": 12}, "made": {"Ti–O": 11}}, "neighbours_Å": "O 2.24, O 2.30, O 2.31, O 2.31, O 2.37, O 2.62", "guest's_Bader_charge_e": 2.13, "cell's_moment_μB": 0, "film's_strain_energy_eV": 3.4, "atoms_within_3.6_Å_of_the_guest_xyz": "O -0.05 -1.18 -1.90; O 2.02 -0.02 -1.09; O 1.12 -1.96 0.49; O -1.17 -1.35 1.47; O 0.61 2.25 -0.42; O 0.26 0.90 2.44; O -2.03 1.88 -0.66; O 2.72 0.13 1.38; Ti 1.69 -1.03 -2.61; Ti 3.00 -1.42 0.05; Ti -0.81 2.91 -1.58; O -2.69 0.98 2.17"}, "highest_top": {"distance_from_the_lowest_site_Å": 5.4, "film's_bonds_changed_since_then": {"broken": {"Ti–O": 11}, "made": {"Ti–O": 10}}, "neighbours_Å": "O 2.11, O 2.14, O 2.24, O 2.66, O 2.67, O 2.71", "guest's_Bader_charge_e": 1.98, "cell's_moment_μB": 0, "film's_strain_energy_eV": 5.97, "atoms_within_3.6_Å_of_the_guest_xyz": "O -0.59 -1.03 -1.74; O -1.80 -0.57 0.99; O 1.26 -1.84 -0.24; O 0.02 2.62 -0.46; O 1.62 0.94 -1.90; O -2.21 0.97 -1.23; O -0.38 1.22 2.62; O 2.62 0.07 1.60; O 1.12 -1.77 2.30; Ti 1.03 -1.86 -2.29; Ti -0.27 2.82 1.45; Ti -3.04 0.66 0.72; O -2.03 2.39 0.78; O 1.57 2.34 1.69; Ti 1.52 0.80 2.92; Ti 2.91 -1.60 0.97; Ti 1.65 2.75 -1.31; Ti -2.33 -0.65 -2.48"}, "hops": [{"top_eV": 3.15, "neighbours_at_the_top_Å": "O 2.13, O 2.18, O 2.29, O 2.32, O 2.52, O 2.71", "next_site_eV": 1.07, "neighbours_there_Å": "O 2.22, O 2.27, O 2.27, O 2.37, O 2.44, O 2.51, O 2.60", "guest_moves_Å": 3.8, "film's_largest_move_Å": 3.1, "lesser_sites_passed": 6}, {"top_eV": 2.28, "neighbours_at_the_top_Å": "O 2.10, O 2.22, O 2.35, O 2.43", "next_site_eV": 1.71, "neighbours_there_Å": "O 2.12, O 2.19, O 2.24, O 2.63, O 2.65, O 2.72", "guest_moves_Å": 2.1, "film's_largest_move_Å": 1.4, "lesser_sites_passed": 1}, {"top_eV": 3.42, "neighbours_at_the_top_Å": "O 2.11, O 2.14, O 2.24, O 2.66, O 2.67, O 2.71", "next_site_eV": 1.89, "neighbours_there_Å": "O 2.12, O 2.22, O 2.31, O 2.40, O 2.46, O 2.48", "guest_moves_Å": 0.5, "film's_largest_move_Å": 2.5, "lesser_sites_passed": 1}, {"top_eV": 3.25, "neighbours_at_the_top_Å": "O 2.19, O 2.25, O 2.36, O 2.37, O 2.39, O 2.52", "next_site_eV": 2.03, "neighbours_there_Å": "O 2.22, O 2.27, O 2.35, O 2.35, O 2.35, O 2.40, O 2.46", "guest_moves_Å": 4.0, "film's_largest_move_Å": 1.4, "lesser_sites_passed": 3}, {"top_eV": 3.25, "top_is": "the highest point of a pull or a band, as no saddle converged", "neighbours_at_the_top_Å": "O 2.20, O 2.22, O 2.28, O 2.37, O 2.39, O 2.44, O 2.62", "next_site_eV": 1.24, "neighbours_there_Å": "O 2.17, O 2.25, O 2.32, O 2.33, O 2.41, O 2.50, O 2.69", "guest_moves_Å": 1.6, "film's_largest_move_Å": 2.7, "lesser_sites_passed": 1}, {"top_eV": 1.86, "neighbours_at_the_top_Å": "O 2.20, O 2.28, O 2.33, O 2.54, O 2.69, O 2.71", "next_site_eV": 1.61, "neighbours_there_Å": "O 2.14, O 2.22, O 2.37, O 2.60, O 2.72, Ti 3.02", "guest_moves_Å": 1.5, "film's_largest_move_Å": 0.3}], "film's_bonds_changed_at_the_end": {"broken": {"Ti–O": 14}, "made": {"Ti–O": 18}}, "lasting_change_in_the_film_eV": -0.89}}, "cell 2": {"search": "16 paths that a learned potential proposed, 565 pulls and 22 bands met 169 sites and 59 converged saddles, in 22,057 force calls, of which the last 5,034 gained little or nothing. It had gone on from a lower site that was found after it first ended.", "r²SCAN": {"lowest_site": {"film's_bonds_changed": {"broken": {"Ti–O": 14}, "made": {"Ti–O": 13}}, "neighbours_Å": "O 2.19, O 2.28, O 2.40, O 2.42, O 2.45, O 2.50, O 2.60", "guest's_Bader_charge_e": 2.08, "cell's_moment_μB": 0, "film's_strain_energy_eV": 2.27, "atoms_within_3.6_Å_of_the_guest_xyz": "O 1.55 0.70 -1.37; O 1.38 -1.78 0.35; O 0.93 1.40 1.72; O -2.00 -1.21 -0.66; O 0.29 -1.55 -1.87; O -1.40 1.01 -1.81; O 0.17 2.58 -0.35; O -2.64 1.65 0.14; Ti 2.25 -0.87 -2.31; Ti -3.24 0.25 -0.98; Ti -1.39 -1.62 -2.65; Ti 2.09 2.53 -1.01; Ti -1.57 2.89 -1.03; O 1.78 -1.20 2.86; Ti 0.93 -3.35 -0.92"}, "highest_top": {"distance_from_the_lowest_site_Å": 5.9, "film's_bonds_changed_since_then": {"broken": {"Ti–O": 16}, "made": {"Ti–O": 16}}, "neighbours_Å": "O 2.24, O 2.24, O 2.26, O 2.45, O 2.64, O 2.69, O 2.73", "guest's_Bader_charge_e": 2.0, "cell's_moment_μB": 0, "film's_strain_energy_eV": 4.62, "atoms_within_3.6_Å_of_the_guest_xyz": "O 0.49 0.00 2.19; O -1.15 0.99 -1.65; O -1.48 1.45 0.91; O -0.69 -1.86 -1.43; O 2.63 -0.12 0.12; O 1.28 -0.74 -2.25; O -2.18 -1.06 1.25; O 1.42 -2.29 0.86; Ti -0.57 -0.53 -2.77; Ti 2.03 -0.89 1.97; O 1.18 2.48 1.16; Ti -1.62 0.29 2.66; Ti 0.96 -2.78 -1.70; Ti -2.84 1.75 -0.68; Ti -0.44 2.90 1.75"}, "hops": [{"top_eV": 0.65, "neighbours_at_the_top_Å": "O 2.14, O 2.19, O 2.26, O 2.66", "next_site_eV": 0.42, "neighbours_there_Å": "O 2.16, O 2.18, O 2.22", "guest_moves_Å": 1.7, "film's_largest_move_Å": 0.2}, {"top_eV": 0.58, "neighbours_at_the_top_Å": "O 2.15, O 2.29, O 2.56, O 2.59, O 2.65, O 2.72", "next_site_eV": 0.38, "neighbours_there_Å": "O 2.19, O 2.23, O 2.24, O 2.40", "guest_moves_Å": 0.9, "film's_largest_move_Å": 0.5}, {"top_eV": 1.7, "neighbours_at_the_top_Å": "O 2.21, O 2.35, O 2.38, O 2.39, O 2.62", "next_site_eV": 0.74, "neighbours_there_Å": "O 2.16, O 2.21, O 2.32, O 2.46", "guest_moves_Å": 1.5, "film's_largest_move_Å": 1.5}, {"top_eV": 1.33, "neighbours_at_the_top_Å": "O 2.19, O 2.20, O 2.41, O 2.72", "next_site_eV": 1.09, "neighbours_there_Å": "O 2.19, O 2.28, O 2.31, O 2.49, O 2.53, O 2.54, O 2.69", "guest_moves_Å": 1.5, "film's_largest_move_Å": 1.0, "lesser_sites_passed": 1}, {"top_eV": 3.76, "neighbours_at_the_top_Å": "O 2.24, O 2.24, O 2.26, O 2.45, O 2.64, O 2.69, O 2.73", "next_site_eV": 0.64, "neighbours_there_Å": "O 2.15, O 2.23, O 2.31, O 2.33, O 2.50, O 2.60, O 2.73", "guest_moves_Å": 3.8, "film's_largest_move_Å": 1.3, "lesser_sites_passed": 1}, {"top_eV": 2.55, "neighbours_at_the_top_Å": "O 2.16, O 2.20, O 2.38, O 2.38, O 2.46", "next_site_eV": 2.31, "neighbours_there_Å": "O 2.27, O 2.28, O 2.32, O 2.40, O 2.45, O 2.46, O 2.73", "guest_moves_Å": 3.2, "film's_largest_move_Å": 0.5, "lesser_sites_passed": 1}], "film's_bonds_changed_at_the_end": {"broken": {"Ti–O": 11}, "made": {"Ti–O": 14}}, "lasting_change_in_the_film_eV": 0.1}}, "cell 3": {"search": "5 paths that a learned potential proposed, 448 pulls and 18 bands met 281 sites and 58 converged saddles, in 26,649 force calls, of which the last 9,653 gained little or nothing.", "r²SCAN": {"lowest_site": {"film's_bonds_changed": {"broken": {"Ti–O": 20}, "made": {"Ti–O": 22}}, "neighbours_Å": "O 2.29, O 2.35, O 2.37, O 2.40, O 2.41, O 2.45, O 2.61", "guest's_Bader_charge_e": 2.14, "cell's_moment_μB": 0, "film's_strain_energy_eV": 1.96, "atoms_within_3.6_Å_of_the_guest_xyz": "O 1.24 1.50 -1.21; O 1.63 0.35 1.65; O -1.39 -0.35 1.88; O 0.98 -2.13 -0.54; O -1.14 0.61 -2.04; O -1.28 1.98 0.67; O -1.47 -2.13 -0.33; O 0.44 -2.07 2.10; O 1.09 -0.45 -2.93; Ti 0.33 1.51 -2.90; O -3.26 -0.06 -0.46; Ti -1.71 1.37 2.46; Ti -0.32 -3.31 0.71; Ti 2.15 -1.29 2.55; Ti 1.29 -2.28 -2.46"}, "highest_top": {"distance_from_the_lowest_site_Å": 4.8, "film's_bonds_changed_since_then": {"broken": {"Ti–O": 13}, "made": {"Ti–O": 14}}, "neighbours_Å": "O 2.12, O 2.31, O 2.39, O 2.43, O 2.44, O 2.48", "guest's_Bader_charge_e": 1.99, "cell's_moment_μB": 0, "film's_strain_energy_eV": 5.22, "atoms_within_3.6_Å_of_the_guest_xyz": "O 1.07 0.84 -1.63; O -0.44 -2.24 -0.37; O 1.86 -1.40 -0.55; O -2.16 -0.02 -1.11; O -1.76 -0.74 1.51; O 2.03 0.52 1.32; Ti -2.18 -1.77 0.03; O 1.18 2.64 0.70; O -0.74 1.67 2.40; O 1.09 -2.05 1.96; Ti 3.08 0.01 -0.37; Ti 1.10 1.75 2.46; Ti 1.64 2.68 -1.25; O 0.14 -1.56 -3.00; Ti 1.39 -3.08 0.19; Ti 1.37 -0.29 -3.19"}, "hops": [{"top_eV": 1.55, "neighbours_at_the_top_Å": "O 2.16, O 2.28, O 2.34, O 2.38, O 2.44, O 2.54", "next_site_eV": 0.47, "neighbours_there_Å": "O 2.23, O 2.29, O 2.30, O 2.42, O 2.62, O 2.63, O 2.63", "guest_moves_Å": 0.2, "film's_largest_move_Å": 2.3}, {"top_eV": 3.96, "neighbours_at_the_top_Å": "O 2.14, O 2.19, O 2.28, O 2.36, O 2.51, O 2.70", "next_site_eV": 0.71, "neighbours_there_Å": "O 2.22, O 2.27, O 2.32, O 2.44, O 2.57, O 2.62, O 2.65", "guest_moves_Å": 0.0, "film's_largest_move_Å": 1.0, "lesser_sites_passed": 1}, {"top_eV": 1.95, "top_is": "the highest point of a pull or a band, as no saddle converged", "neighbours_at_the_top_Å": "O 2.18, O 2.26, O 2.35, O 2.38, O 2.57, O 2.68", "next_site_eV": 0.78, "neighbours_there_Å": "O 2.22, O 2.25, O 2.31, O 2.43, O 2.58, O 2.59, O 2.66", "guest_moves_Å": 0.1, "film's_largest_move_Å": 1.1}, {"neighbours_at_the_top_Å": "O 2.12, O 2.31, O 2.39, O 2.43, O 2.44, O 2.48", "next_site_eV": 2.41, "neighbours_there_Å": "O 2.07, O 2.14, O 2.31, O 2.33", "guest_moves_Å": 4.2, "film's_largest_move_Å": 2.9, "lesser_sites_passed": 5}, {"top_eV": 4.76, "top_is": "the highest point of a pull or a band, as no saddle converged", "neighbours_at_the_top_Å": "O 2.16, O 2.23, O 2.27, O 2.31, O 2.50, O 2.51, Ti 2.90", "next_site_eV": 2.86, "neighbours_there_Å": "O 2.19, O 2.30, O 2.36, O 2.38, O 2.41, O 2.49, O 2.62", "guest_moves_Å": 4.1, "film's_largest_move_Å": 2.6, "lesser_sites_passed": 2}, {"top_eV": 4.86, "neighbours_at_the_top_Å": "O 2.12, O 2.13, O 2.25", "next_site_eV": 4.31, "neighbours_there_Å": "O 2.16, O 2.23, O 2.40, O 2.43, O 2.50, O 2.69", "guest_moves_Å": 5.3, "film's_largest_move_Å": 2.7, "lesser_sites_passed": 4}], "film's_bonds_changed_at_the_end": {"broken": {"Ti–O": 36}, "made": {"Ti–O": 37}}, "lasting_change_in_the_film_eV": 4.04}}}, "doubts": ["Some of these results are doubtful; see the notes after them."], "notes_on_the_results": {"doubts": ["In the single step over the highest top in cell 1, one of the film's atoms moves 1.5 Å, and the guest only 0.2 Å. That may be what frees the guest, or a lower chain may avoid it.", "In cell 3 the guest leaves the film damaged, so a lower way probably exists, which may be a collective one."]}, "run_times": ["further relaxations at one charge, in r²SCAN at the searches' cutoff, in our DFT code (109 atoms): 61 s on one H200.", "a stretch of the search for hops, in r²SCAN at the searches' cutoff, in our DFT code, 2 runs (109 atoms): 367 to 1,333 s each on one H200.", "searches for saddles and their ends with a learned potential, and not DFT, 8 runs (109 atoms): 490 to 793 s each on one shared H100.", "saddles from proposed paths, in r²SCAN at the searches' cutoff, in our DFT code (109 atoms): 243 s on one H200.", "bands that could complete a lower chain, in r²SCAN at the searches' cutoff, in our DFT code, 3 runs (109 atoms): 24 to 71 s each on one H100.", "a stretch of the search for hops, in r²SCAN at the searches' cutoff, in our DFT code, 8 runs (109 atoms): 334 to 1,700 s each on one H100.", "single points in r²SCAN, with the search for lower states, in our DFT code, 13 runs (108 to 109 atoms): 157 to 744 s each on 8 vCPUs (AMD EPYC 9755).", "single points in r²SCAN, then r²SCAN+rVV10, then PBEsol, with the search for lower states, in our DFT code, 8 runs (109 atoms): 141 to 205 s each on 8 vCPUs (AMD EPYC 9755).", "single points in HSE06, then DD-PBE0, with the search for lower states, in our DFT code, 8 runs (109 atoms): 16 to 29 s each on one H100.", "relaxations of the film with the guest taken out, in r²SCAN at the searches' cutoff, in our DFT code, 4 runs (108 atoms): 131 to 452 s each on 4 vCPUs (AMD EPYC 9755).", "further relaxations at one charge, in r²SCAN at the searches' cutoff, in our DFT code, 2 runs (109 atoms): 55 to 56 s each on one H100.", "saddles from proposed paths, in r²SCAN at the searches' cutoff, in our DFT code, 3 runs (109 atoms): 170 to 207 s each on one H100."]}